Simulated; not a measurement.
{"reaction": "Sc(allyl)3 → Sc(allyl)2 + allyl", "what": "Loss of allyl from tris(allyl)scandium as a radical, in the gas", "ligands": {"allyl": "allyl"}, "about": "Each species is calculated as one uncharged molecule in vacuum, in its lowest form found, whatever its form in a real solid, liquid or vapour. Molecules are chosen to fill series, and some have never been made.", "series": ["Loss of allyl from M(allyl)3 as a radical, in the gas", "Loss of X from ScX3 as a radical, in the gas"], "method": {"program": "The DFT code, in Gaussian basis sets, with all electrons and scalar relativity (X2C).", "structures": "Shapes, conformers and spins were searched with the learned potential OrbMol-v2. The lowest few of each spin were then relaxed in PBE0-D3(BJ), which also gave the harmonic vibrations. That used x2c-TZVPPall on C and H, and the energies' basis on other atoms.", "energies": "Single points on those structures, each with a search for lower electronic states, in x2c-TZVPPall (quadruple zeta from K on) with added diffuse functions, and with no counterpoise correction. Open shells are unrestricted, and so is a singlet where that lowers it. Each species has the spin that is lowest in ωB97M-V, which is the main method. ωB97M(2) is a double hybrid. Its second-order term can fail badly for a partly filled d shell, above all in the first row.", "CCSD(T)": "On restricted Hartree–Fock orbitals, in x2c-TZVPPall, plus MP2's change on going to x2c-QZVPPall with added diffuse functions. Hf to Hg instead have cc-pwCVTZ-PP and cc-pwCVQZ-PP, with core potentials. The valence is correlated, with any shells just under it, and the rest is frozen. It isn't extrapolated to a complete basis. Where CCSD(T)'s reference wasn't Hartree–Fock's lowest determinant, both runs of MP2 kept that reference, by maximum overlap. ", "thermal_terms": "An ideal gas at 1 bar, of rigid rotors with PBE0-D3(BJ)'s unscaled harmonic vibrations. The entropy of modes under about 100 cm⁻¹ is damped by Grimme's formula. Only one conformer counts, so entropies and free energies of floppy molecules are rough. All the methods share these terms, and the spin–orbit shift.", "charges_and_bond_orders": "Intrinsic charges and spin populations come from the DFT code's own form of intrinsic atomic orbitals, and bond orders are Wiberg–Mayer indices in similar orbitals.", "spin_orbit_coupling": "Only degenerate radicals' first-order lowering is counted, from their PBE0 orbitals, or for a free atom from the DFT code's built-in PBE atom."}, "check_against_measurements": "This reaction counts as unchecked, as the check had too few cases like it. On 30 measured transition metals' bond enthalpies (nearly all to F, Cl or methyl, and none of them to Zr or Hf), ωB97M-V is off by a mean of 18 kJ/mol (4.8%), and passes the marks that were set beforehand.", "check_of_the_search": "Of 139 random reactions that were searched again, with 2.5 times the effort and other random starts, 0 of 263 species and 2 of 32 saddles came out over 4 kJ/mol lower. The largest fall in a barrier was 41 kJ/mol (13%). The reaction enthalpies moved by a mean of 0.1 kJ/mol (0.04%). That leaves out 1 whose repeat hadn't ended.", "doubts": ["Some of these results are doubtful; see the notes after them."], "products_less_reactants": {"enthalpy_at_298_K_kJ_per_mol": {"ωB97M-V": 290.0, "PBE0-D3(BJ)": 274.2, "r²SCAN-D4": 272.9, "ωB97M(2)": 304.3, "CCSD(T)": 301.6}, "agreement": "The 5 values agree on its sign. They span 31 kJ/mol, or 11% of ωB97M-V's.", "its_parts_kJ_per_mol": {"ωB97M-V electronic energy": 301.3, "spin–orbit shift": 0.0, "PBE0-D3(BJ) zero-point energy": -12.3, "heating to 298 K": 0.9}, "PBE0-D3(BJ)_entropy_at_298_K_J_per_mol_K": 176, "ωB97M-V_Gibbs_energy_at_1_bar_kJ_per_mol": {"298 K": 237, "500 K": 200, "700 K": 164}, "D3(BJ)_dispersion's_part_of_PBE0's_value_kJ_per_mol": 20.3}, "the_broken_bond_in_PBE0-D3(BJ)": {"ligand": "allyl", "binds": "by 3 of its 3 possible donor atoms", "distances_Å": {"Sc–C": [2.397, 2.408, 2.443]}, "sum_of_those_bonds'_orders": 0.85, "ligand's_intrinsic_charge_e": -0.46, "ligand's_Bader_charge_e": -0.61, "electronic_energy_to_part_the_unrelaxed_fragments_kJ_per_mol": 345, "their_relaxation_afterwards_kJ_per_mol": {"the rest": -37, "the ligand": -23}}, "ceilings_on_the_rate": {"method": "A rough ceiling, as no path was searched: the equilibrium constant, times the rate at which the two products would rejoin if every collision of hard spheres 5 Å across did so, and at most kT/h. A barrier to rejoining, a change of spin or the need to line up makes the real rate lower, perhaps by powers of ten. It's the forward rate alone, in the high-pressure limit, so a small molecule at a reactor's pressure can be far slower, and a surface far faster. The rates aren't checked against measurements, and an error of 10 kJ/mol changes one 8-fold at 300 °C. The methods share their entropies, whose error can be tenfold too, and isn't in the spread.", "200 °C": {"log10_of_the_rate_per_s": {"ωB97M-V": -12.8, "PBE0-D3(BJ)": -11.1, "r²SCAN-D4": -10.9, "ωB97M(2)": -14.4, "CCSD(T)": -14.1}, "spread_across_methods_in_powers_of_ten": 3.5, "in_ωB97M-V": {"set_by": "the products' parting", "ΔH_kJ_per_mol": 288, "log10_of_the_prefactor_of_exp(−ΔH/RT)_per_s": 19.0}}, "300 °C": {"log10_of_the_rate_per_s": {"ωB97M-V": -7.3, "PBE0-D3(BJ)": -5.8, "r²SCAN-D4": -5.7, "ωB97M(2)": -8.6, "CCSD(T)": -8.3}, "spread_across_methods_in_powers_of_ten": 2.9, "in_ωB97M-V": {"set_by": "the products' parting", "ΔH_kJ_per_mol": 287, "log10_of_the_prefactor_of_exp(−ΔH/RT)_per_s": 18.9}}, "400 °C": {"log10_of_the_rate_per_s": {"ωB97M-V": -3.3, "PBE0-D3(BJ)": -2.1, "r²SCAN-D4": -2.0, "ωB97M(2)": -4.5, "CCSD(T)": -4.2}, "spread_across_methods_in_powers_of_ten": 2.4, "in_ωB97M-V": {"set_by": "the products' parting", "ΔH_kJ_per_mol": 286, "log10_of_the_prefactor_of_exp(−ΔH/RT)_per_s": 18.9}}}, "species": [{"species": "Sc(allyl)3", "name": "tris(allyl)scandium", "formula": "C9H15Sc", "spin": "singlet", "starts_relaxed": {"by the learned potential": 32, "by DFT, until clearly higher": 3}, "in_PBE0-D3(BJ)": {"bonds_to_the_centre": [{"ligand": "allyl", "count": 1, "binds": "by 3 of its 3 possible donor atoms", "distances_Å": {"Sc–C": [2.353, 2.433, 2.441]}, "sum_of_those_bonds'_orders": 0.88, "ligand's_intrinsic_charge_e": -0.45}, {"ligand": "allyl", "count": 1, "binds": "by 3 of its 3 possible donor atoms", "distances_Å": {"Sc–C": [2.378, 2.384, 2.425]}, "sum_of_those_bonds'_orders": 0.91, "ligand's_intrinsic_charge_e": -0.43}, {"ligand": "allyl", "count": 1, "binds": "by 3 of its 3 possible donor atoms", "distances_Å": {"Sc–C": [2.397, 2.408, 2.443]}, "sum_of_those_bonds'_orders": 0.85, "ligand's_intrinsic_charge_e": -0.46}], "angles_degrees": {"allyl–Sc–allyl": [110, 121, 128]}, "centre's_charge_e": {"intrinsic": 1.35, "Bader": 1.81}, "dipole_moment_D": 0.28, "highest_filled_level_eV": -5.79, "orbital_gap_eV": 4.38, "zero_point_energy_kJ_per_mol": 543.4, "entropy_at_298_K_J_per_mol_K": 472, "strongest_harmonic_infrared_bands_[cm⁻¹,km/mol]": [[747, 75], [813, 207], [822, 204], [1266, 71], [1590, 229]], "atoms_Å": "Sc 0.000 0.000 0.000; C 2.045 -0.220 -1.144; C 2.273 -0.864 0.077; C 2.035 -0.299 1.314; H 2.197 -0.752 -2.073; H 2.191 0.860 -1.198; H 2.396 -1.945 0.046; H 2.044 0.784 1.435; H 2.121 -0.880 2.220; C -1.542 -0.752 1.654; C -0.983 -1.910 1.126; C -0.908 -2.185 -0.232; H -1.486 -0.545 2.713; H -2.352 -0.261 1.116; H -0.349 -2.498 1.785; H -1.649 -1.753 -0.909; H -0.387 -3.059 -0.597; C -1.264 1.289 -1.577; C -1.325 2.014 -0.393; C -0.224 2.367 0.378; H -2.168 0.986 -2.084; H -0.367 1.343 -2.197; H -2.300 2.093 0.084; H 0.736 2.532 -0.112; H -0.355 2.856 1.332"}}, {"species": "Sc(allyl)2", "name": "bis(allyl)scandium", "formula": "C6H10Sc", "spin": "doublet", "⟨S²⟩_in_ωB97M-V": 0.752, "starts_relaxed": {"by the learned potential": 32, "by DFT, until clearly higher": 3}, "in_PBE0-D3(BJ)": {"bonds_to_the_centre": [{"ligand": "allyl", "count": 2, "binds": "by 3 of its 3 possible donor atoms", "distances_Å": {"Sc–C": [2.312, 2.326, 2.398]}, "sum_of_those_bonds'_orders": 1.12, "ligand's_intrinsic_charge_e": -0.59}], "angles_degrees": {"allyl–Sc–allyl": [157]}, "centre's_charge_e": {"intrinsic": 1.18, "Bader": 1.61}, "centre's_intrinsic_spin_population": 0.73, "dipole_moment_D": 0.87, "highest_filled_level_eV": -4.08, "orbital_gap_eV": 2.66, "zero_point_energy_kJ_per_mol": 357.3, "entropy_at_298_K_J_per_mol_K": 391, "strongest_harmonic_infrared_bands_[cm⁻¹,km/mol]": [[744, 104], [1012, 78], [1224, 56], [1250, 57], [1549, 145]], "atoms_Å": "Sc 0.000 0.000 0.000; C -2.020 -0.543 1.017; C -1.749 0.822 1.269; C -1.581 1.782 0.274; H -2.651 -0.788 0.160; H -2.133 -1.219 1.856; H -1.425 1.086 2.278; H -2.095 1.676 -0.679; H -1.293 2.793 0.532; C 2.218 -0.618 -0.330; C 1.658 -0.286 -1.586; C 1.114 0.959 -1.895; H 2.758 0.163 0.209; H 2.616 -1.614 -0.180; H 1.430 -1.112 -2.262; H 1.493 1.855 -1.410; H 0.626 1.121 -2.848"}}, {"species": "allyl", "name": "allyl radical", "formula": "C3H5", "smiles": "[CH2]C=C", "spin": "doublet", "⟨S²⟩_in_ωB97M-V": 0.783}], "notes_on_the_results": {"doubts": ["The DFT code warned of Sc(allyl)2 in CCSD(T) (large singles), so that method's value is less sure.", "The DFT code warned of allyl in CCSD(T) (reference not lowest), so that method's value is less sure."]}, "run_times": ["search over shapes, conformers and spins, with the learned potential OrbMol-v2, 3 runs (8 to 25 atoms): 24 to 220 s each on 4 vCPUs (AMD EPYC).", "PBE0-D3(BJ) relaxations and vibrations, in the DFT code, 2 runs (17 to 25 atoms): 520 to 578 s each on 8 vCPUs (AMD EPYC).", "single points in four functionals, with PBE0's charges and bond orders, in the DFT code, 2 runs (17 to 25 atoms): 229 to 242 s each on 8 vCPUs (AMD EPYC).", "PBE0-D3(BJ) relaxations and vibrations, in the DFT code (8 atoms): 36 s on 4 vCPUs (AMD EPYC).", "single points in four functionals, with PBE0's charges and bond orders, in the DFT code (8 atoms): 14 s on 4 vCPUs (AMD EPYC).", "CCSD(T) in a triple-zeta basis, and MP2 in a quadruple-zeta one, in the DFT code (25 atoms): 30 s on one H200.", "CCSD(T) in a triple-zeta basis, and MP2 in a quadruple-zeta one, in the DFT code, in which at least one calculation stopped for want of memory (17 atoms): 253 s on 16 vCPUs (AMD EPYC).", "CCSD(T) in a triple-zeta basis, and MP2 in a quadruple-zeta one, in the DFT code (17 atoms): 1,148 s on 32 vCPUs (AMD EPYC).", "CCSD(T) in a triple-zeta basis, and MP2 in a quadruple-zeta one, in the DFT code, 2 runs (8 atoms): 27 to 34 s each on 8 vCPUs (AMD EPYC).", "PBE0-D3(BJ) single points of the two unrelaxed fragments, in the DFT code (17 atoms): 12 s on 8 vCPUs (AMD EPYC)."]}